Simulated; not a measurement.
{"formula": "La3Rh7Sb4", "space_group": "C2/m", "property": "optical response and colour of a metal", "method": {"name": "r²SCAN", "program": "dft", "known_error": "In our tests on 21 metals, its reflectance near 633 nm missed the measured one by 4 percentage points in the median, but by 19 to 28 in copper, TiN and AuAl₂, and in an earlier test by 38 in VN."}, "notes": ["The spectrum is that of independent particles, without local fields or spin–orbit coupling. The free electrons' damping isn't calculated, but taken as 0.1 eV. The transitions between bands are smeared by 0.1 eV, and their lifetimes, which would smooth peaks and dips, are left out.", "A reflectance is a flat surface's at normal incidence, and the colour is that of its mirror reflection in daylight. They and ε are means over polarisations. The film is free-standing and has that mean ε, and the sunlight is AM1.5G. The sphere is far smaller than the wavelength, and a value for a range is a mean over photon energy.", "r²SCAN misplaces the f levels of La, so the transitions from or to them are unreliable.", "The lowest plasmon is taken as the first energy at which ε₁ rises through zero with an ε₂ under 2, or under 5 if that zero is sharp. The strongest peak of energy loss can lie far higher. Over 8 eV ε₁ often grazes zero, so the plasmon can be many eV wide, and another zero could have counted. Its energy hasn't been tested against measurement."], "values": {"unscreened_plasma_energy_of_free_electrons_eV": 2.41, "least_unscreened_plasma_energy_over_polarisations_eV": 1.96, "polarisation_of_plasmon_and_onset": "in the direction in which the crystal conducts best", "lowest_plasmon_eV": 13.63, "interband_onset_eV": null, "reflectance_percent": {"450 nm": 45, "550 nm": 50, "633 nm": 52, "650 nm": 52}, "permittivity_at_633_nm": {"ε1": 0.7, "ε2": 19}, "interband_ε2": {"0.5 eV": 64, "0.75 eV": 41, "1 eV": 39, "1.25 eV": 28, "1.5 eV": 24, "2 eV": 19, "3 eV": 12, "5 eV": 8.6}, "colour_CIELAB": {"L*": 76, "a*": 0, "b*": 5, "C*": 5}, "sunlight_absorbed_by_an_opaque_piece_percent": 45, "daylight_through_a_10_nm_film_percent": 27, "width_of_hyperbolic_range_eV": 0.0, "absorption_of_a_small_sphere_in_water_um2_per_um3": {"400 to 700 nm": 17, "700 to 1350 nm": 5.4}, "mean_interband_ε2_from_800_to_2500_nm": 37}, "structure": {"cell": {"a": 16.384, "b": 4.359, "c": 9.752, "beta": 125.3}, "sites": [["La", "2a", 0, 0, 0], ["La", "4i", 0.336, 0, 0.3251], ["Rh", "2c", 0, 0, 0.5], ["Rh", "4i", 0.1309, 0, 0.8613], ["Rh", "4i", 0.3021, 0, 0.6599], ["Rh", "4i", 0.4982, 0, 0.719], ["Sb", "4i", 0.1181, 0, 0.3892], ["Sb", "4i", 0.3261, 0, 0.9586]], "relaxed_in": "r²SCAN", "starting_structure": "a calculated one from the Alexandria database"}, "ground_state": {"method": "r²SCAN", "program": "dft", "energy_above_hull_meV_per_atom": 27, "magnetic_order": "none"}, "notes_on_the_results": {"notes": ["The free electrons' plasma energy is 2.41 eV (2.9 along b, 2.3 nearly perpendicular to the bc plane and 2.0 at 6° from c). The plasmon is given for light polarised in the direction in which the crystal conducts best. That polarisation's ε₁ first rises through zero at 0.83 eV, but with an ε₂ of 38 that is too damped to count as a plasmon. The lowest zero that is sharp, or has little loss, is the plasmon at 13.63 eV.", "For light polarised in the direction in which the crystal conducts best, the ε₂ of the transitions between bands is already over 1 at 0.3 eV, the lowest energy that is looked at, so no onset is given. A clear window, in which it stays under 1 just above the plasmon, is looked for only where the plasmon lies under 5 eV.", "At 633 nm, by axis, ε is −0.68 + 19i along b, −0.02 + 20i perpendicular to the ab plane and 2.8 + 19i along a. Depending on the polarisation, the reflectance runs from 51 to 53%, a contrast of 3 points by the unrounded values.", "The absorption of a small sphere of it in water has no strong, clear peak between 0.5 and 5 eV, but rises to 51 μm² per μm³ by 5 eV. The sphere's plasmon needs ε₁ near −3.5 and a small ε₂.", "From 0.3 eV, the lowest energy that is looked at, to 2.99 eV, ε₁ is negative for one polarisation and positive for another, and that is the widest of several such stretches. But to count as hyperbolic it has to be larger in size than ε₂ in both, and no such range is 0.05 eV wide. Within that stretch it comes nearest at 0.62 eV, where ε is −8.5 + 53i along b and 8.5 + 54i along c."]}, "run_times": {"this_property": ["r²SCAN single point with independent-particle optics (14 atoms, 240 k-points, 260 bands, k·p interpolation between the k-points): 2.9 min on 16 vCPUs (Intel Xeon)."]}}